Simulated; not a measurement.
{"formula": "Ba2ZnIn7", "space_group": "P-4m2", "property": "Bader charges", "method": {"name": "r²SCAN, with Bader's analysis of the density", "program": "our DFT code", "known_error": "In our tests on over 100 crystals, our DFT code's and VASP's mean charges of an element differed by 0.01 e in the median, and by about 0.3 e at most, in perchlorates, where our DFT code's match a calculation with all the electrons."}, "notes": ["Sites are numbered by element in the order of the structure's list, and are given only where an element's atoms differ by 0.05 e or more.", "A Bader charge is not an oxidation state: in a salt it's usually smaller, and in an alloy it also counts how the atoms share the space.", "Our own script averages the atoms' charges, and gives any maximum of the density on a bond between two like atoms of a non-metal or metalloid to those atoms.", "Electrons between the atoms, as in an electride, count as an atom's unless the density has a maximum there."], "values": {"mean_charges_e": {"Ba": 1.26, "Zn": -0.23, "In": -0.33}, "charges_of_unlike_sites_e": {"In1": -0.21, "In2": -0.22, "In3": -0.21, "In4": -0.41, "In5": -0.42}, "mean_basin_volumes_Å3": {"Ba": 29.8, "Zn": 23.3, "In": 29.7}}, "structure": {"cell": {"a": 4.92, "c": 12.024}, "sites": [["Ba", "2g", 0, 0.5, 0.2432], ["Zn", "1a", 0, 0, 0], ["In", "1b", 0.5, 0.5, 0], ["In", "1c", 0.5, 0.5, 0.5], ["In", "1d", 0, 0, 0.5], ["In", "2g", 0, 0.5, 0.6383], ["In", "2g", 0, 0.5, 0.8749]], "relaxed_in": "r²SCAN", "starting_structure": "a calculated one from the Alexandria database"}, "ground_state": {"method": "r²SCAN", "program": "our DFT code", "energy_above_hull_meV_per_atom": 20, "magnetic_order": "none"}, "run_times": {"this_property": ["Our DFT code, r²SCAN single point with Bader charges (10 atoms, 294 k-points): 36 s on 4 vCPUs (AMD EPYC)."]}}